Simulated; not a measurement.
{"formula": "PtAg4", "space_group": "C2/m", "property": "optical response and colour of a metal", "method": {"name": "r²SCAN", "program": "dft", "known_error": "In our tests on 21 metals, its reflectance near 633 nm missed the measured one by 4 percentage points in the median, but by 19 to 28 in copper, TiN and AuAl₂, and in an earlier test by 38 in VN."}, "notes": ["The spectrum is that of independent particles, without local fields or spin–orbit coupling. The free electrons' damping isn't calculated, but taken as 0.1 eV. The transitions between bands are smeared by 0.1 eV, and their lifetimes, which would smooth peaks and dips, are left out.", "A reflectance is a flat surface's at normal incidence, and the colour is that of its mirror reflection in daylight. They and ε are means over polarisations. The film is free-standing and has that mean ε, and the sunlight is AM1.5G. The sphere is far smaller than the wavelength, and a value for a range is a mean over photon energy.", "r²SCAN puts the filled d bands of Ag too high, so any transitions from them begin too low, in a true metal by some tenths of an eV.", "The lowest plasmon is taken as the first energy at which ε₁ rises through zero with an ε₂ under 2, or under 5 if that zero is sharp."], "caution": "The crystal's structure or ground state is in some doubt; see the notes after the results.", "structure": {"cell": {"a": 9.535, "b": 2.849, "c": 7.071, "beta": 119.22}, "sites": [["Pt", "2a", 0, 0, 0], ["Ag", "4i", 0.2039, 0, 0.8005], ["Ag", "4i", 0.4042, 0, 0.6073]], "relaxed_in": "r²SCAN", "starting_structure": "a calculated one from the Alexandria database"}, "values": {"unscreened_plasma_energy_of_free_electrons_eV": 6.91, "least_unscreened_plasma_energy_over_polarisations_eV": 6.52, "polarisation_of_plasmon_and_onset": "in the direction in which the crystal conducts best", "lowest_plasmon_eV": null, "interband_onset_eV": null, "reflectance_percent": {"450 nm": 54, "550 nm": 63, "633 nm": 67, "650 nm": 67}, "permittivity_at_633_nm": {"ε1": -10, "ε2": 13}, "interband_ε2": {"0.5 eV": 52, "0.75 eV": 33, "1 eV": 15, "1.25 eV": 13, "1.5 eV": 14, "2 eV": 12, "3 eV": 7.7, "5 eV": 4.5}, "plasmonic_quality_−ε1/ε2_at_633_nm": 0.77, "colour_CIELAB": {"L*": 83, "a*": 1, "b*": 8, "C*": 8}, "sunlight_absorbed_by_an_opaque_piece_percent": 29, "daylight_through_a_10_nm_film_percent": 35, "width_of_hyperbolic_range_eV": 0.0, "absorption_of_a_small_sphere_in_water_um2_per_um3": {"400 to 700 nm": 26, "700 to 1350 nm": 4.7}, "mean_interband_ε2_from_800_to_2500_nm": 23}, "ground_state": {"method": "r²SCAN", "program": "dft", "energy_above_hull_meV_per_atom": 15, "magnetic_order": "none"}, "notes_on_the_results": {"notes": ["The free electrons' plasma energy is 6.91 eV (7.5 along b, 6.7 at 12° from a and 6.5 at 17° from c). The plasmon is given for light polarised in the direction in which the crystal conducts best. That polarisation's ε₁ first rises through zero at 7.30 eV, but with an ε₂ of 2.5 that is too damped to count as a plasmon. With such a loss a zero counts only if its width is under a fifth of its energy, and this one's width is more than that energy. That polarisation has no plasmon up to 24 eV.", "Up to 8 eV, the mean ε₂ of the transitions between bands has a local peak of 53 at 0.5 eV. For light polarised in the direction in which the crystal conducts best, the ε₂ of the transitions between bands is already over 1 at 0.3 eV, the lowest energy that is looked at, so no onset is given.", "At 633 nm, depending on the polarisation, the reflectance runs from 65 to 69%, a contrast of 4 points.", "The absorption of a small sphere of it in water has no strong, clear peak between 0.5 and 5 eV, but rises to 91 μm² per μm³ by 5 eV. The sphere's plasmon needs ε₁ near −3.5 and a small ε₂.", "From 6.27 eV to 7.29 eV, ε₁ is negative for one polarisation and positive for another. But to count as hyperbolic it has to be larger in size than ε₂ in both, and no such range is 0.05 eV wide. Within that stretch it comes nearest at 6.75 eV, where ε is −0.22 + 2.9i along b and 0.22 + 3.0i perpendicular to the bc plane.", "The remaining notes are on the crystal's structure and ground state.", "Another structure of this formula, one from Alexandria in space group R-3m, lies 8 meV per atom below the crystal."]}, "run_times": {"this_property": ["r²SCAN single point with independent-particle optics (5 atoms, 735 k-points, 81 bands, k·p interpolation between the k-points): 1.7 min on 4 vCPUs (AMD EPYC)."]}}